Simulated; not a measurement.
{"formula": "SrZrF6", "space_group": "Cmme", "property": "Raman spectrum", "method": {"name": "harmonic modes at Γ, from force constants, Born charges and Raman tensors by perturbation theory in r²SCAN, with Placzek's formula for a powder's areas at 532 nm and 300 K, off resonance", "program": "The DFT code, with our own scripts for the modes, their symmetries and their areas", "known_error": "In our tests on 40 insulators, half of 110 measured Raman lines were met within 1.4%, and nine in ten within 7%; the line of largest area was the one that is measured strongest in 8 of 10 crystals (whose spectra we took from memory), and no efficiency was set against a measured one."}, "notes": ["Strongest means of largest area. Widths aren't calculated, and a narrow line may stand taller.", "A mode whose frequency is imaginary or zero has no Raman strength.", "Only a few kinds of bond are examined in naming a mode's motion, so it may also stretch others.", "A negative frequency is an imaginary one.", "The remaining notes are on the crystal's structure and ground state.", "The gap of a halide in r²SCAN is typically 25 to 35% too narrow, by our tests."], "caution": "Some of these results are doubtful; see the notes after them.", "values": {"lines_allowed_by_symmetry": 24, "strongest_line_cm-1": 572, "strongest_line_percent_of_area": 44, "strongest_line_efficiency_1e-9_per_cm_per_sr": 29, "total_efficiency_1e-9_per_cm_per_sr": 66, "lines": [{"frequency_cm-1": -20, "symmetry": "B3g", "area_percent_of_strongest": null, "kinetic_energy_and_motion": "F 100%"}, {"frequency_cm-1": 76, "symmetry": "B1g", "area_percent_of_strongest": 2, "kinetic_energy_and_motion": "F 94%"}, {"frequency_cm-1": 108, "symmetry": "B2g", "area_percent_of_strongest": 3, "kinetic_energy_and_motion": "Sr 62%, F 23%, Zr 16%"}, {"frequency_cm-1": 117, "symmetry": "B3g", "area_percent_of_strongest": 2, "kinetic_energy_and_motion": "Sr 92%"}, {"frequency_cm-1": 128, "symmetry": "Ag", "area_percent_of_strongest": 4, "kinetic_energy_and_motion": "Sr 96%"}, {"frequency_cm-1": 142, "symmetry": "Ag", "area_percent_of_strongest": 4, "kinetic_energy_and_motion": "F 96%"}, {"frequency_cm-1": 151, "symmetry": "B1g", "area_percent_of_strongest": 14, "kinetic_energy_and_motion": "F 93%"}, {"frequency_cm-1": 162, "symmetry": "B2g", "area_percent_of_strongest": 5, "kinetic_energy_and_motion": "F 74%, Zr 24%"}, {"frequency_cm-1": 168, "symmetry": "B1g", "area_percent_of_strongest": "<1", "kinetic_energy_and_motion": "Zr 59%, F 41%"}, {"frequency_cm-1": 204, "symmetry": "B2g", "area_percent_of_strongest": 1, "kinetic_energy_and_motion": "F 46%, Sr 32%, Zr 22%"}, {"frequency_cm-1": 204, "symmetry": "B3g", "area_percent_of_strongest": "<1", "kinetic_energy_and_motion": "F 96%"}, {"frequency_cm-1": 217, "symmetry": "B3g", "area_percent_of_strongest": "<1", "kinetic_energy_and_motion": "F 75%, Zr 24%"}, {"frequency_cm-1": 233, "symmetry": "B2g", "area_percent_of_strongest": 2, "kinetic_energy_and_motion": "F 84%"}, {"frequency_cm-1": 249, "symmetry": "Ag", "area_percent_of_strongest": 7, "kinetic_energy_and_motion": "F 100%"}, {"frequency_cm-1": 296, "symmetry": "Ag", "area_percent_of_strongest": 21, "kinetic_energy_and_motion": "F 100%"}, {"frequency_cm-1": 309, "symmetry": "B3g", "area_percent_of_strongest": 2, "kinetic_energy_and_motion": "Zr 54%, F 41%"}, {"frequency_cm-1": 375, "symmetry": "B1g", "area_percent_of_strongest": 14, "kinetic_energy_and_motion": "F 89%; stretches Zr–F"}, {"frequency_cm-1": 394, "symmetry": "B2g", "area_percent_of_strongest": 13, "kinetic_energy_and_motion": "F 96%; stretches Zr–F"}, {"frequency_cm-1": 434, "symmetry": "B3g", "area_percent_of_strongest": 6, "kinetic_energy_and_motion": "F 94%"}, {"frequency_cm-1": 441, "symmetry": "B1g", "area_percent_of_strongest": 3, "kinetic_energy_and_motion": "F 82%, Zr 18%; stretches Zr–F"}, {"frequency_cm-1": 474, "symmetry": "Ag", "area_percent_of_strongest": 17, "kinetic_energy_and_motion": "F 100%"}, {"frequency_cm-1": 479, "symmetry": "B3g", "area_percent_of_strongest": 2, "kinetic_energy_and_motion": "F 91%; stretches Zr–F"}, {"frequency_cm-1": 506, "symmetry": "B2g", "area_percent_of_strongest": 2, "kinetic_energy_and_motion": "F 77%, Zr 22%; stretches Zr–F"}, {"frequency_cm-1": 572, "symmetry": "Ag", "area_percent_of_strongest": 100, "kinetic_energy_and_motion": "F 100%; stretches Zr–F"}], "optical_modes_by_where_symmetry_allows_them": {"Raman": "6Ag + 5B1g + 6B2g + 7B3g", "infrared": "6B1u + 6B2u + 5B3u", "neither Raman nor infrared": "4Au"}, "mean_electronic_permittivity": 2.39}, "structure": {"cell": {"a": 7.55, "b": 10.946, "c": 5.332}, "sites": [["Sr", "4g", 0, 0.25, 0.4531], ["Zr", "4a", 0.25, 0, 0], ["F", "8m", 0, 0.0764, 0.1543], ["F", "16o", 0.1888, 0.1281, 0.7385]], "relaxed_in": "r²SCAN", "starting_structure": "a calculated one from the Materials Project"}, "ground_state": {"method": "r²SCAN", "program": "dft", "energy_above_hull_meV_per_atom": 0, "magnetic_order": "none"}, "notes_on_the_results": {"notes": ["In the vibration at 572 cm⁻¹, with the largest move of an atom taken as 0.1 Å, the first-order changes of length include +0.02 to +0.10 Å for Zr–F (2.03 to 2.22 Å long, and changing most at 2.03) and −0.09 to −0.04 Å for Sr–F (2.48 to 2.89 Å long, and changing most at 2.48).", "For the three strongest lines, the sites with at least 15% of the kinetic energy are: F2 (90%) in the Ag line at 572 cm⁻¹; F2 (73%) and F1 (27%) in the Ag line at 296 cm⁻¹; F1 (84%) and F2 (15%) in the Ag line at 474 cm⁻¹. An element's sites are numbered in the structure's order.", "The lowest frequency is too near zero to tell whether the crystal would distort, since for such a vibration a real one under 29 cm⁻¹ can't be told from an imaginary one.", "Its harmonic spectrum, by frozen waves, has a mode of 20i cm⁻¹ at Γ, so the crystal may distort at 0 K, and all of this is for the undistorted structure."]}, "run_times": {"this_property": ["r²SCAN DFPT Γ-point phonons, permittivity and Born charges with their ground state (16 atoms, 54 k-points, further k-points of its own for the field's response): 24 s on 16 vCPUs (AMD EPYC).", "r²SCAN DFPT Raman tensors and χ⁽²⁾ with their ground state (16 atoms, 3×3×3 k-mesh, 36-point k-mesh for the density and further k-points of its own for the field's response): 59 s on 16 vCPUs (Intel Xeon).", "Together these used 22 vCPU-minutes."]}}